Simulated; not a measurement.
{"material": "amorphous SiO₂/largely crystalline HfO₂ with an oxide layer of 75% Sm and 25% Ga", "family": "dipole layers between amorphous silica and largely crystalline hafnia", "design": {"dopant": "Sm", "codopant": "Ga", "share": 25}, "added_cations_1e14_per_cm2": {"Ga": 1.81, "Sm": 5.44}, "method": "Learned potentials made this structure. NEP89 quenched the two films, and PET-MAD relaxed them, and then, with every mass set to 25 u, melted the middle of the stack at 5000 K, held it at 3200 K for 4.5 ps, cooled it to 1400 K in 9 ps and then to 100 K, and relaxed it. r²SCAN in our DFT code at 500 eV (PAW, Γ point, dipole correction) then relaxed it for up to 12 steps, towards 0.12 eV/Å. Atoms tagged 0 stayed where the potentials put them, and those tagged 2 moved as one body. The undoped stacks' and crystalline oxides' values were calculated beforehand in our DFT code, with the same PAW files. A threshold shift is the vacuum step of a blank, which is the same stack with a layer of HfO₂, less this stack's. The learned potential is poor for open 4f shells, so it melted Y in place of Sm, and only the DFT relaxation tells the two apart. There Sm is trivalent, with its 4f electrons held in the core, so their levels are left out of the gap.", "check_against_measurements": "This method missed its check: for six elements, differences between mean shifts were 0.32 V off, where 0.25 was allowed and predicting no change gives 0.44. That supports a large change's direction, and not its size. The other quantities are unchecked. No measured shift was compared for Ga. No measured shift was compared for Sm.", "limits": "There is no silicon channel, gate metal or fixed charge, and the layer was put at the interface by hand. The potentials have no explicit long-range electrostatics. PET-MAD's energies favour large dipoles more than r²SCAN's do, so it probably exaggerates differences between layers. The slab's free faces can set its gap. The melt's height is fixed by an assumed volume for each oxide, which the added thickness mostly repeats.", "note": "This is one small glass. Its step scatters from glass to glass by 0.6 to 1.2 V, depending on the layer, so only the mean of many is a prediction. A state's shares are as our DFT code divides it among the atoms, and another division would give other shares.", "caution": "Some of these results are doubtful; see the notes after them.", "zero_of_the_shifts": "The blank only adds HfO₂ to HfO₂, which should shift nothing, yet its vacuum step lies 0.26 ± 0.05 V from that of the stack with no layer, for an unknown cause. So the zero of these shifts is unsure by about that much, and those from the blank were mostly more negative than the measured ones.", "threshold_shift_of_all_cells_V": {"mean": -0.354, "standard_error": 0.072, "cells": 126, "mean_from_the_stack_with_no_layer": -0.102}, "r2SCAN": {"vacuum_step_hafnia_less_silica_eV": -1.413, "slab_gap_eV": 4.148, "highest_filled_state_shares": {"O": 0.94, "Si": 0.0, "Hf": 0.03, "Sm": 0.02, "Ga": 0.0}, "lowest_empty_state_shares": {"O": 0.39, "Si": 0.0, "Hf": 0.6, "Sm": 0.0, "Ga": 0.0}, "threshold_shift_V": -0.009, "largest_force_left_eV_per_angstrom": 0.344, "dopants": {"Ga": {"effective_coordination_number": 4.23, "oxygen_bond_angstrom": 1.87, "share_of_its_oxygens_on_Si": 0.44, "share_of_its_oxygens_on_Hf": 0.44}, "Sm": {"effective_coordination_number": 5.14, "oxygen_bond_angstrom": 2.327, "share_of_its_oxygens_on_Si": 0.44, "share_of_its_oxygens_on_Hf": 0.59}}, "Si_O_Si_bridges": 41, "oxygens_on_one_Si": 14, "O_O_bonds": 0}, "structure_from_the_learned_potentials": {"cell_angstrom": [10.5, 10.5, 29.0], "elements": "O O Si O O O O O O Si Si O Si Si Si O O O Si O O O Si O O O Si Si O O Si O O O Si O Si O O Si O O O O O Si O Si O Si Si O O Si Si Si O O O O O Si O O O O Si Si O O O O Hf Hf O Hf O O Hf O Hf O O Hf Hf O Hf O Hf O O O O O O Hf O O O O O Hf O Hf O O Hf Hf O O Hf O O O O O O O O O Hf O O O O Hf O O Hf Hf Hf O O Hf O Hf Hf O O O O O Hf O O Sm O O O Sm Sm Sm O Ga O Sm O Ga O O O O Sm O", "tags": "10000100011111010100010000011110100100011101110110011100100100010010101011121212111122212122221111112211112121212221212212112212111122222222112211111111111111111111", "positions_angstrom": [[3.865, 8.754, 11.315], [2.27, 1.735, 8.291], [4.449, 5.534, 6.093], [8.019, 7.15, 5.1], [8.524, 3.012, 6.325], [0.587, 4.439, 10.261], [5.318, 6.712, 5.352], [0.569, 9.319, 8.541], [6.514, 10.289, 7.591], [2.934, 0.758, 9.463], [9.321, 6.454, 11.864], [5.856, 8.942, 9.713], [0.468, 3.993, 13.299], [0.774, 1.454, 11.671], [6.81, 8.898, 8.408], [7.811, 2.807, 16.505], [5.598, 1.404, 5.728], [8.336, 9.018, 9.016], [6.651, 0.181, 5.993], [6.735, 7.722, 7.298], [9.37, 0.597, 7.744], [4.315, 1.845, 12.972], [8.494, 4.187, 7.438], [1.124, 5.967, 8.216], [9.398, 8.479, 6.791], [2.342, 7.92, 7.069], [1.857, 1.486, 6.703], [9.761, 3.473, 10.062], [4.411, 0.745, 10.159], [10.082, 5.176, 12.569], [8.161, 4.42, 16.507], [7.057, 4.287, 8.138], [5.632, 4.562, 10.092], [2.818, 5.676, 5.999], [5.484, 4.293, 8.483], [3.794, 6.314, 12.572], [4.62, 2.615, 6.226], [8.17, 0.663, 5.556], [8.886, 5.684, 7.021], [5.011, 9.827, 10.813], [0.283, 0.349, 12.734], [7.736, 6.1, 11.48], [1.88, 10.378, 6.471], [1.809, 7.979, 12.801], [9.926, 3.075, 14.061], [0.912, 5.992, 9.836], [4.791, 5.529, 7.688], [2.953, 7.458, 11.767], [6.221, 7.87, 15.976], [1.972, 9.331, 7.704], [1.638, 6.504, 6.75], [10.099, 2.02, 10.681], [1.37, 2.862, 12.352], [6.981, 4.68, 11.134], [9.27, 1.555, 6.421], [6.573, 7.714, 5.678], [10.116, 6.781, 10.453], [0.367, 1.914, 6.144], [4.869, 4.063, 5.493], [5.904, 10.41, 12.054], [4.868, 2.918, 7.827], [9.285, 6.987, 6.139], [3.149, 9.836, 8.696], [8.266, 3.794, 10.663], [9.59, 3.572, 8.466], [6.321, 9.27, 5.206], [5.552, 0.898, 13.367], [9.541, 9.507, 8.047], [1.931, 0.843, 10.72], [3.066, 2.214, 5.906], [2.254, 6.648, 10.494], [0.346, 6.641, 5.748], [4.935, 4.726, 19.772], [8.178, 4.584, 19.759], [10.149, 0.434, 20.237], [3.109, 0.736, 22.362], [6.64, 0.405, 20.266], [8.359, 9.828, 21.884], [4.894, 9.707, 19.723], [6.608, 7.423, 23.897], [10.106, 1.48, 18.455], [4.84, 5.959, 18.168], [10.104, 5.34, 20.038], [0.374, 9.026, 13.782], [10.109, 5.984, 22.374], [3.105, 4.61, 23.847], [8.362, 3.319, 23.47], [8.552, 7.506, 17.276], [4.86, 8.571, 23.468], [7.47, 4.987, 15.121], [1.36, 7.1, 22.081], [4.858, 1.855, 22.077], [4.859, 7.102, 22.079], [3.107, 9.86, 23.83], [0.002, 7.473, 15.321], [8.377, 9.524, 19.824], [4.9, 0.681, 18.28], [1.345, 0.185, 18.241], [8.457, 0.223, 18.193], [9.947, 8.353, 19.966], [10.107, 7.422, 23.896], [3.109, 5.983, 22.374], [3.182, 0.533, 20.234], [1.46, 4.57, 19.619], [3.198, 7.483, 16.255], [1.177, 2.706, 18.972], [6.608, 5.986, 22.371], [3.01, 1.61, 18.547], [10.113, 2.17, 23.89], [4.694, 8.565, 18.015], [8.359, 8.574, 23.468], [3.081, 8.487, 19.901], [8.364, 4.578, 21.891], [1.363, 1.854, 22.072], [1.354, 9.826, 21.883], [6.403, 3.367, 19.737], [6.611, 9.866, 23.84], [1.228, 8.068, 18.116], [4.864, 9.827, 21.884], [10.114, 4.612, 23.848], [1.186, 9.316, 19.783], [3.109, 2.166, 23.897], [8.834, 2.853, 19.07], [1.641, 5.586, 17.924], [4.855, 4.576, 21.891], [4.858, 3.319, 23.472], [6.651, 5.878, 20.276], [6.61, 4.613, 23.842], [3.095, 7.161, 18.286], [6.482, 7.202, 17.798], [10.438, 6.778, 17.132], [3.072, 5.769, 20.212], [8.358, 7.103, 22.079], [10.111, 0.735, 22.364], [6.609, 2.172, 23.893], [1.359, 8.57, 23.468], [6.609, 0.737, 22.365], [3.112, 7.42, 23.9], [10.108, 9.864, 23.839], [8.36, 1.854, 22.077], [1.793, 9.701, 15.071], [3.59, 3.428, 19.076], [1.362, 3.318, 23.47], [1.359, 4.574, 21.888], [1.794, 4.661, 13.953], [8.186, 7.854, 15.001], [6.768, 1.968, 13.906], [7.428, 5.144, 17.833], [5.376, 10.381, 14.596], [4.164, 9.542, 16.055], [3.231, 6.072, 14.693], [8.829, 1.467, 14.827], [9.109, 9.772, 14.678], [6.326, 3.83, 14.22], [4.578, 4.344, 14.548], [6.842, 1.753, 18.405], [9.311, 7.699, 12.895], [1.401, 0.477, 16.25], [10.391, 1.434, 16.428], [6.152, 4.194, 12.419], [9.687, 4.912, 16.687], [6.722, 8.466, 19.405], [3.695, 3.787, 12.597], [3.068, 1.138, 16.568]]}, "structure_after_r2SCAN": {"cell_angstrom": [10.5, 10.5, 29.0], "elements": "O O Si O O O O O O Si Si O Si Si Si O O O Si O O O Si O O O Si Si O O Si O O O Si O Si O O Si O O O O O Si O Si O Si Si O O Si Si Si O O O O O Si O O O O Si Si O O O O Hf Hf O Hf O O Hf O Hf O O Hf Hf O Hf O Hf O O O O O O Hf O O O O O Hf O Hf O O Hf Hf O O Hf O O O O O O O O O Hf O O O O Hf O O Hf Hf Hf O O Hf O Hf Hf O O O O O Hf O O Sm O O O Sm Sm Sm O Ga O Sm O Ga O O O O Sm O", "tags": "10000100011111010100010000011110100100011101110110011100100100010010101011121212111122212122221111112211112121212221212212112212111122222222112211111111111111111111", "positions_angstrom": [[3.795, 8.77, 11.249], [2.27, 1.735, 8.291], [4.449, 5.534, 6.093], [8.019, 7.15, 5.1], [8.524, 3.012, 6.325], [0.571, 4.438, 10.244], [5.318, 6.712, 5.352], [0.569, 9.319, 8.541], [6.514, 10.289, 7.591], [2.927, 0.758, 9.47], [9.304, 6.522, 11.705], [5.823, 8.9, 9.678], [0.567, 4.2, 13.24], [0.787, 1.546, 11.657], [6.81, 8.898, 8.408], [7.374, 3.162, 15.912], [5.598, 1.404, 5.728], [8.332, 9.03, 9.016], [6.651, 0.181, 5.993], [6.735, 7.722, 7.298], [9.37, 0.597, 7.744], [4.184, 1.678, 12.917], [8.494, 4.187, 7.438], [1.124, 5.967, 8.216], [9.398, 8.479, 6.791], [2.342, 7.92, 7.069], [1.857, 1.486, 6.703], [9.751, 3.478, 10.052], [4.419, 0.742, 10.13], [10.198, 5.388, 12.481], [7.895, 4.72, 16.209], [7.057, 4.287, 8.138], [5.611, 4.525, 10.095], [2.818, 5.676, 5.999], [5.484, 4.293, 8.483], [3.801, 6.504, 12.683], [4.62, 2.615, 6.226], [8.17, 0.663, 5.556], [8.886, 5.684, 7.021], [4.97, 9.79, 10.755], [0.142, 0.541, 12.748], [7.736, 6.095, 11.336], [1.88, 10.378, 6.471], [1.628, 8.114, 12.578], [9.961, 3.357, 13.985], [0.927, 5.981, 9.827], [4.791, 5.529, 7.688], [2.888, 7.497, 11.773], [5.624, 7.589, 15.655], [1.972, 9.331, 7.704], [1.638, 6.504, 6.75], [10.115, 2.028, 10.636], [1.385, 2.963, 12.303], [6.977, 4.662, 11.113], [9.27, 1.555, 6.421], [6.573, 7.714, 5.678], [10.104, 6.811, 10.298], [0.367, 1.914, 6.144], [4.869, 4.063, 5.493], [5.885, 10.304, 12.0], [4.868, 2.918, 7.827], [9.285, 6.987, 6.139], [3.149, 9.836, 8.696], [8.262, 3.75, 10.684], [9.59, 3.572, 8.466], [6.321, 9.27, 5.206], [5.494, 0.824, 13.26], [9.541, 9.507, 8.047], [1.935, 0.861, 10.741], [3.066, 2.214, 5.906], [2.275, 6.555, 10.533], [0.346, 6.641, 5.748], [4.535, 4.863, 19.465], [7.764, 4.764, 19.446], [9.746, 0.675, 19.931], [2.697, 0.928, 22.052], [6.2, 0.624, 19.938], [7.947, 10.02, 21.574], [4.505, 9.86, 19.424], [6.196, 7.615, 23.587], [9.707, 1.691, 18.147], [4.388, 6.032, 17.805], [9.684, 5.558, 19.77], [0.169, 8.984, 13.635], [9.696, 6.176, 22.064], [2.693, 4.802, 23.537], [7.95, 3.511, 23.16], [8.103, 7.652, 16.959], [4.448, 8.763, 23.158], [7.426, 5.395, 14.799], [0.948, 7.292, 21.771], [4.445, 2.046, 21.767], [4.447, 7.294, 21.769], [2.695, 10.052, 23.52], [-0.33, 7.518, 15.073], [7.949, 9.77, 19.509], [4.436, 0.705, 17.881], [0.953, 0.367, 17.934], [8.039, 0.47, 17.878], [9.517, 8.603, 19.676], [9.695, 7.614, 23.586], [2.697, 6.175, 22.064], [2.792, 0.734, 19.931], [0.992, 4.767, 19.342], [2.728, 7.687, 16.089], [0.818, 2.903, 18.702], [6.196, 6.178, 22.061], [2.613, 1.786, 18.212], [9.701, 2.361, 23.58], [4.363, 8.621, 17.786], [7.947, 8.766, 23.158], [2.68, 8.684, 19.633], [7.952, 4.77, 21.581], [0.951, 2.046, 21.762], [0.942, 10.018, 21.573], [6.064, 3.544, 19.52], [6.199, 10.058, 23.53], [0.806, 8.236, 17.908], [4.452, 10.019, 21.574], [9.702, 4.804, 23.538], [0.78, 9.534, 19.497], [2.697, 2.358, 23.587], [8.419, 3.101, 18.592], [1.246, 5.77, 17.684], [4.442, 4.768, 21.581], [4.446, 3.511, 23.162], [6.229, 6.083, 19.906], [6.197, 4.805, 23.532], [2.679, 7.33, 18.05], [6.073, 7.287, 17.551], [10.056, 6.969, 16.895], [2.675, 5.883, 19.916], [7.945, 7.295, 21.769], [9.699, 0.927, 22.054], [6.197, 2.364, 23.583], [0.947, 8.762, 23.158], [6.197, 0.929, 22.055], [2.699, 7.612, 23.59], [9.696, 10.056, 23.529], [7.948, 2.046, 21.767], [1.51, 9.809, 14.938], [3.387, 3.519, 18.628], [0.95, 3.51, 23.16], [0.947, 4.766, 21.578], [1.924, 4.8, 13.892], [7.699, 7.916, 14.618], [6.71, 1.911, 13.576], [7.001, 5.282, 17.513], [5.426, 10.351, 14.551], [3.771, 9.767, 15.846], [3.594, 6.083, 14.882], [8.839, 1.486, 14.196], [8.915, 9.787, 14.422], [6.426, 3.756, 14.238], [4.674, 4.117, 14.6], [6.357, 1.997, 17.957], [9.147, 7.827, 12.626], [1.018, 0.67, 15.961], [9.994, 1.592, 16.157], [6.196, 4.226, 12.434], [9.395, 5.052, 16.653], [6.353, 8.658, 19.132], [3.728, 3.764, 12.584], [2.633, 1.463, 16.225]]}, "notes_on_the_results": {"known_limit": "Where our DFT code holds a lanthanide's 4f shell in the core, it uses pslibrary's PAW files with an added f projector. That projector was set by agreement with VASP, so a repeat in VASP isn't wholly independent. "}, "run_times": ["melt and quench of 2 cells with the learned potential PET-MAD, 64 runs (164 atoms): 3,313 to 5,301 s each on 4 vCPUs (AMD EPYC, Intel Xeon).", "r²SCAN relaxation in our DFT code, 128 runs (164 atoms): 157 to 1,051 s each on 16 vCPUs (AMD EPYC, Intel Xeon).", "HSE06 single point in our DFT code, 4 runs (164 atoms): 526 to 1,251 s each on 16 vCPUs (AMD EPYC, Intel Xeon)."]}